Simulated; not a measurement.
{"formula": "BaCuPuO5", "space_group": "C2/c", "property": "electric field gradients and quadrupole couplings", "method": {"name": "r²SCAN+U (U = 1 eV on Pu)", "program": "dft", "known_error": "In our tests on 74 crystals, none a known magnet or with a U, 83 quadrupole couplings lay typically 10% from the measured ones, but small ones can be far off, and in four salts with nearly degenerate d orbitals Fe's Mössbauer splittings were mostly 1.6 to 3 times too large."}, "notes": ["The gradients are for atoms at rest. Vzz is the tensor's principal value of largest size. A coupling is the size of eQVzz/h, for the isotope's tabulated quadrupole moment Q (Stone, IAEA, INDC(NDS)-0833, 2021). A site's number counts its element's sites in the structure's order.", "Spin–orbit coupling is left out, which can move the gradients at and beside Pu. In our tests it moved some heavy elements' by next to nothing, and Bi's in Bi₂Se₃ by over half.", "The gradients are those of the magnetic state, whose order, uneven filling of the orbitals or slight distortion can give a site a gradient or an asymmetry that the structure's symmetry forbids. Where it makes a site's atoms differ, the largest is given. An NQR line leaves out the hyperfine field of that order, which would split it.", "The remaining notes are on the crystal's structure and ground state.", "With spin–orbit coupling a gap in r²SCAN+U is usually too narrow, so it needn't be nearer the real one than the gap without.", "r²SCAN+U can choose the wrong magnetic order, or give one to a crystal that really has none."], "caution": "Some of these results are doubtful; see the notes after them.", "values": {"sites": {"Ba": {"Vzz_1e21_V_per_m2": 18.9, "asymmetry": 0.22, "isotope": "137Ba", "quadrupole_coupling_size_MHz": 108, "highest_NQR_line_MHz": 54.4}, "Cu": {"Vzz_1e21_V_per_m2": -13.6, "asymmetry": 0.02, "Vzz_axis": "at 71° to its shortest bond (to O)", "isotope": "63Cu", "quadrupole_coupling_size_MHz": 72.5, "highest_NQR_line_MHz": 36.3}, "Pu": {"Vzz_1e21_V_per_m2": null}, "O1": {"Vzz_1e21_V_per_m2": 4.38, "asymmetry": 0.83, "isotope": "17O", "quadrupole_coupling_size_MHz": 2.71, "highest_NQR_line_MHz": 0.737}, "O2": {"Vzz_1e21_V_per_m2": 5.47, "asymmetry": 0.44, "isotope": "17O", "quadrupole_coupling_size_MHz": 3.38, "highest_NQR_line_MHz": 0.98}, "O3": {"Vzz_1e21_V_per_m2": 6.72, "asymmetry": 0.36, "isotope": "17O", "quadrupole_coupling_size_MHz": 4.16, "highest_NQR_line_MHz": 1.22}}}, "structure": {"cell": {"a": 6.614, "b": 9.958, "c": 7.904, "beta": 108.63}, "sites": [["Ba", "4e", 0, 0.3305, 0.25], ["Cu", "4e", 0, 0.6822, 0.25], ["Pu", "4a", 0, 0, 0], ["O", "4e", 0, 0.0704, 0.25], ["O", "8f", 0.0724, 0.196, 0.5924], ["O", "8f", 0.19, 0.4484, 0.923]], "relaxed_in": "r²SCAN+U (U = 1 eV on Pu)", "starting_structure": "a calculated one from the Alexandria database"}, "ground_state": {"method": "r²SCAN+U", "program": "dft", "energy_above_hull_meV_per_atom": 163, "magnetic_order": "antiferromagnetic"}, "notes_on_the_results": {"notes": ["In 10²¹ V/m², Vzz comes out as +28.9 (asymmetry 0.47) at Pu. That isn't given as a value, since the f shell may be partly filled, and this calculation can't be relied on for which of its orbitals are filled.", "By Löwdin's projections, Cu's d orbitals hold 9.31 electrons, and dxy + dx²−y² − (dxz + dyz)/2 − dz² is −0.50, with z along the axis of Vzz. These counts move charge from anions to cations, so they compare only between sites with like neighbours, and to about 0.03 electron. A positive imbalance makes Vzz more positive, but uneven p orbitals, which aren't counted, often outweigh it.", "Where the asymmetry is near 1, Vzz's sign and axis say little.", "The remaining notes are on the crystal's structure and ground state.", "The ground state's moments on plutonium are the spins alone, without the orbital moments that spin–orbit coupling brings. The real moments on plutonium, and their order, may be quite different, or they may vanish.", "The electrons with a U may settle in several states, and this is the lowest that a search found in this cell.", "The ground state's band edges weren't searched for again with spin–orbit coupling, so its gap with that may be too wide.", "The crystal has moments on Cu, which has no U, and in our tests on such compounds the gap in r²SCAN+U was typically a third of HSE06's."]}, "run_times": {"this_property": ["r²SCAN+U single point with electric field gradients (32 atoms, 80 k-points, spin-polarised): 5.6 min on 16 vCPUs (Intel Xeon).", "r²SCAN+U single point (32 atoms, 80 k-points, spin-polarised): 3.5 min on 16 vCPUs (Intel Xeon).", "Together these used 2.4 vCPU-hours."]}}